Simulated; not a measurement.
{"formula": "MoSe2", "space_group": "R3m", "property": "piezoelectric response", "method": {"name": "r²SCAN+rVV10, from the Berry phases and stresses of strained cells, the Born charges and the vibrations at Γ, at 0 K, with the response to a field in r²SCAN", "program": "dft", "known_error": "In our tests of r²SCAN on three crystals like wurtzite, d₃₃ was 2 to 20% from the measured one, and a soft crystal's coefficients, or those whose electrons' and atoms' parts largely cancel, can be much further off."}, "notes": ["The coefficients are the independent ones of one domain, in Voigt's notation, with x along a and y in the plane of a and b. e is for a held strain, and d for a free crystal."], "caution": "Some of these results are doubtful; see the notes after them.", "values": {"largest_longitudinal_e_C_per_m2": 0.54, "largest_longitudinal_d_pC_per_N": 3.8, "largest_shear_d_pC_per_N": 7.7, "size_of_hydrostatic_d_pC_per_N": 1.9, "largest_longitudinal_g_mV_m_per_N": 34.7, "largest_thickness_coupling_k2_percent": 1.1, "largest_shear_thickness_coupling_k2_percent": 2.8, "largest_clamped_film_e31f_C_per_m2": 0.66, "largest_harvesting_figure_GPa": 3.0, "e_C_per_m2": {"e15": 0.04, "e22": -0.54, "e31": 0.0, "e33": 0.09}, "d_pC_per_N": {"d15": 0.4, "d22": -3.8, "d31": -0.1, "d33": 2.1}, "elastic_constants_GPa": {"C11": 186, "C12": 46.7, "C13": 14.2, "C33": 43.1, "C44": 14.9, "C14": 3.7}}, "structure": {"cell": {"a": 3.308, "c": 19.604}, "sites": [["Mo", "3a", 0, 0, 0], ["Se", "3a", 0, 0, 0.2489], ["Se", "3a", 0, 0, 0.4178]], "relaxed_in": "r²SCAN+rVV10", "starting_structure": "a calculated one from the Open Quantum Materials Database"}, "ground_state": {"method": "r²SCAN+rVV10", "program": "dft", "energy_above_hull_meV_per_atom": 0, "magnetic_order": "none"}, "notes_on_the_results": {"notes": ["The longitudinal e is largest in size along (x, y, z) = (0.00, −1.00, 0.05), at +0.54 C/m². Of that, +0.39 comes from the electrons with the atoms held, and +0.15 from the atoms' shifts, which follow the vibration at 287 cm⁻¹ (62% Mo and 38% Se, by kinetic energy).", "A plate's most nearly longitudinal thickness vibration has a coupling k² of up to 1.1%, with the plate's normal along (x, y, z) = (0.00, −0.99, 0.10). Along it, the static permittivity with the cell held is 16.4, and the stiffness against stretching is 184 GPa. A shear thickness vibration's k² is up to 2.8%, with the normal along a.", "In a film that its substrate holds in the plane, the transverse coefficient e₃₁,f, which is the charge on its faces for a stretch in the plane, is up to 0.66 C/m² in size, with the film's normal along (x, y, z) = (0.00, −1.00, 0.03). The harvesting figure e₃₁,f²/ε is up to 3.0 GPa, with the normal along (x, y, z) = (0.00, −1.00, 0.07), where the film's relative permittivity is 16.6.", "In size, the largest longitudinal d is 3.8 pC/N, along (x, y, z) = (0.00, −1.00, 0.03). The largest voltage coefficient g of a plate with electrodes on its faces, which is d over the free crystal's permittivity, both along its normal, is 34.7 mV m/N, along c. The largest shear coefficient of any cut is 7.7 pC/N in size, with the field along a, and the shear in a plane that contains the field. The hydrostatic coefficient, which is the polarisation that an equal pressure on all sides gives, is 1.9 pC/N in size. For a field along the polar axis, in whichever sense gives the larger result, the least of the three principal strain coefficients is −0.1 pC/N. That is no further from zero than its error of 0.8 pC/N, so its sign isn't settled.", "The remaining notes are on the crystal's structure and ground state.", "At its size, the gap in r²SCAN+rVV10 is typically 20 to 40% too narrow, by our tests, and can be under half the real one."]}, "run_times": {"this_property": ["r²SCAN+rVV10 finite-difference Γ-point phonons with their ground state (3 atoms, 256 k-points): 60 s on 4 vCPUs (AMD EPYC).", "r²SCAN DFPT permittivity and Born charges with their ground state (3 atoms, 256 k-points, 256-point k-mesh for the field's response in a reduced basis): 84 s on 4 vCPUs (AMD EPYC).", "r²SCAN+rVV10 single point with Berry-phase polarisation, 5 runs (3 atoms, 10×10×10 k-mesh): 20 to 68 s each on 4 vCPUs (AMD EPYC), summing to 4.0 min.", "Together these used 26 vCPU-minutes."]}}